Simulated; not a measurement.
{"material": "P2₁/c Pd₇Se₂(10-1) on P6₃/mmc Pt₂B(0001)", "family": "joints between two conductors", "design": {"substrate": "Pt2B", "film": "Pd7Se2", "fit": 1}, "method": "One abrupt interface between two stoichiometric slabs in vacuum, at 0 K, with the film strained to the substrate. Indices are on the axes of each space group's standard setting. Each crystal was relaxed beforehand in r²SCAN+rVV10 in VASP. The learned potential PET-MAD ranked its faces and endings, and with D3 chose the arrangement, and but for magnetic metals and some other magnets set the film's thinning and inner displacements and each slab's far face, which DFT holds as they are. r²SCAN+rVV10 in our DFT code (PAW, 480 eV, dipole correction) relaxed up to 6 Å on each side of the interface, and the same atoms of each slab alone, for up to three pairs of endings. The values are those of the pair with the highest work of separation less the cost of its two cuts, which is the potential's less what the bare slabs gain in DFT.", "check_against_measurements": {"summary": "The works were compared with published values for 30 pairs. The 6 pairs of solid elements, whose values rest on estimated surface energies, were 0.27 J/m² off (root mean square), but the 24 of a metal on a carbide, nitride or boride, mostly measured as liquid drops and then raised by 28% (the median by which the solid metals' calculated surface energies exceed their liquids' measured surface tensions), were 1.3 J/m² too high on average, and their differences hardly beat predicting none (1.15 against 1.26 J/m²). The work functions of 41 faces, nearly all of elements, were 0.31 eV off, and 0.11 eV too low on average. Works between other compounds, and the distance, are unchecked. About a fifth of the library was added after this comparison: most of its magnets, ordered alloys and semimetals, every crystal of over 24 atoms, and those with Pr, Nd or a noble gas.", "properties": {"work of separation": {"bar": "missed, with an error in a change of 1.18 J/m², against a bar of 0.45 and 1.44 for predicting no change", "least_change_taken_as_resolved": "1.45 J/m²"}, "contact potential": {"bar": "missed, with an error in a change of 0.41 eV, against a bar of 0.30 and 0.82 for predicting no change", "least_change_taken_as_resolved": "0.45 eV"}}}, "warnings": ["Nothing tests how far the two crystals would react in time, or whether this interface could be grown. Other faces, endings or oxygen contents can give very different values."], "substrate": {"formula": "Pt2B", "space_group": "P6_3/mmc", "lattice_lengths_A": [2.923, 2.923, 10.326], "face": "(0001)", "cells_in_the_ending": 1, "outer_planes_before_relaxing": "Pt, B at 1.4 Å, Pt at 2.8 Å", "on_the_relaxed_bare_face": "each element's outermost atom lies at a depth of 0.0 Å for Pt and 1.4 Å for B", "bare_work_function_eV": 5.42}, "film": {"formula": "Pd7Se2", "space_group": "P2_1/c", "lattice_lengths_A": [5.568, 5.364, 9.458], "face": "(10-1)", "cells_in_the_ending": 1, "outer_planes_before_relaxing": "Pd, Se at 0.5 Å, Pd₃ at 1.0 Å, Pd₃ at 1.4 Å", "on_the_relaxed_bare_face": "each element's outermost atom lies at a depth of 0.0 Å for Pd and 0.3 Å for Se", "note": "The lattice lengths are the unstrained crystal's, and the bare levels the strained film's.", "bare_work_function_eV": 4.92}, "fit": "2 cells of Pd₇Se₂(10-1) on 15 of Pt₂B(0001), with [010] along [7-5-20], in 111.0 Å² and 225 atoms; the film is strained by +0.4% and −3.4% in the plane and +2.3% along its normal", "values": {"work_of_separation_J_per_m2": 2.97, "shortest_distance_across_A": 2.48, "contact_potential_eV": -0.5}, "standard_errors": {}, "definitions": {"work_of_separation_J_per_m2": "The energy to part the interface into two relaxed slabs, with the film still strained.", "shortest_distance_across_A": "The shortest distance between an atom of the substrate and one of the film.", "contact_potential_eV": "The film's work function less the substrate's, on the bare faces that join."}, "search": ["the learned potential PET-MAD, with D3's dispersion, relaxed 48 placings of 3 pairs of endings, and has a work of separation of 2.91 J/m² for this one", "Pt₂B ends, before relaxing and in one cell of its face, in Pt, B at 1.4 Å, Pt at 2.8 Å", "Pd₇Se₂ ends, before relaxing and in one cell of its face, in Pd, Se at 0.5 Å, Pd₃ at 1.0 Å, Pd₃ at 1.4 Å"], "other_endings": ["in the same DFT with Pd₇Se₂ ending in Se, Pd₃ at 0.5 Å, Pd₃ at 0.9 Å, Se at 1.4 Å, which ranks 0.18 J/m² behind: contact potential −0.37 eV and work of separation 2.76 J/m², with a bare work function of 5.04 eV for Pd₇Se₂ and Se–Pt nearest across (its joined cell's furthest atom, of Se, moved 0.63 Å)", "in the same DFT with Pd₇Se₂ ending in Se, Pd at 0.5 Å, Se at 1.0 Å, Pd₃ at 1.5 Å, which ranks 0.65 J/m² behind: contact potential −0.45 eV and work of separation 2.41 J/m², with a bare work function of 4.97 eV for Pd₇Se₂ and Se–Pt nearest across (its joined cell's furthest atom, of Pd, moved 1.32 Å; less sure, for a rearranged joined cell)"], "bonding": "shortest distance across 2.48 Å (Se–Pt, the film's atom first); contacts within 1.17 times their covalent radii and 0.7 Å of both atoms' shortest: Se–Pt 2.7 per nm² at 2.48–2.81 Å, Pd–Pt 27.9 per nm² at 2.62–3.16 Å", "structure": {"cell_A": [[-2.923, 10.127, 0.0], [-10.231, -2.532, 0.0], [0.0, 0.0, 40.32]], "symbols": "Pt B Pt Pt B Pt Pt B Pt Pt B Pt Pt B Pt Pt B Pt Pt B Pt Pt B Pt Pt B Pt Pt B Pt Pt B Pt Pt B Pt Pt B Pt Pt B Pt Pt B Pt Pt B Pt Pt B Pt Pt B Pt Pt B Pt Pt B Pt Pt B Pt Pt B Pt Pt B Pt Pt B Pt Pt B Pt Pt B Pt Pt B Pt Pt B Pt Pt B Pt Pt B Pt Pt B Pt Pt B Pt Pt B Pt Pt B Pt Pt B Pt Pt B Pt Pt B Pt Pt B Pt Pt B Pt Pt B Pt Pt B Pt Pt B Pt Pt B Pt Pt B Pt Pt B Pt Se Pd Pd Pd Pd Pd Pd Se Pd Se Pd Pd Pd Pd Pd Pd Se Pd Se Pd Pd Pd Pd Pd Pd Se Pd Se Pd Pd Pd Pd Pd Pd Se Pd Se Pd Pd Pd Pd Pd Pd Se Pd Se Pd Pd Pd Pd Pd Pd Se Pd Se Pd Pd Pd Pd Pd Pd Se Pd Se Pd Pd Pd Pd Pd Pd Se Pd Se Pd Pd Pd Pd Pd Pd Se Pd Se Pd Pd Pd Pd Pd Pd Se Pd", "substrate_atoms": 135, "positions_from_the_learned_potential_A": [[-8.77, 1.68, 6.92], [-7.3, 0.84, 8.26], [-8.77, 1.69, 9.72], [-7.31, 0.84, 12.09], [-8.77, 1.69, 13.48], [-7.31, 0.84, 14.86], [-8.76, 1.69, 17.22], [-7.27, 0.88, 18.62], [-8.74, 1.68, 19.97], [-10.23, 4.21, 6.92], [-8.76, 3.37, 8.26], [-10.23, 4.22, 9.72], [-8.77, 3.38, 12.09], [-10.23, 4.22, 13.48], [-8.77, 3.38, 14.86], [-10.22, 4.21, 17.25], [-8.72, 3.37, 18.62], [-10.23, 4.15, 19.98], [-11.69, 6.75, 6.92], [-10.23, 5.91, 8.26], [-11.69, 6.75, 9.72], [-10.23, 5.91, 12.09], [-11.69, 6.75, 13.48], [-10.23, 5.91, 14.86], [-11.69, 6.73, 17.25], [-10.19, 5.9, 18.63], [-11.68, 6.74, 19.98], [-5.84, 1.68, 6.92], [-4.38, 0.84, 8.26], [-5.84, 1.69, 9.72], [-4.38, 0.84, 12.09], [-5.85, 1.69, 13.48], [-4.38, 0.84, 14.86], [-5.83, 1.71, 17.26], [-4.38, 0.87, 18.64], [-5.83, 1.68, 20.07], [-7.31, 4.21, 6.92], [-5.84, 3.37, 8.26], [-7.3, 4.22, 9.72], [-5.85, 3.38, 12.09], [-7.31, 4.22, 13.48], [-5.85, 3.38, 14.86], [-7.29, 4.23, 17.24], [-5.84, 3.37, 18.66], [-7.28, 4.2, 20.02], [-8.77, 6.75, 6.92], [-7.3, 5.91, 8.26], [-8.77, 6.75, 9.72], [-7.31, 5.91, 12.09], [-8.77, 6.75, 13.48], [-7.31, 5.91, 14.86], [-8.77, 6.76, 17.25], [-7.34, 5.89, 18.63], [-8.77, 6.74, 20.05], [-7.31, -0.85, 6.92], [-8.76, 8.44, 8.26], [-7.3, -0.84, 9.72], [-8.77, 8.44, 12.09], [-7.31, -0.84, 13.48], [-8.77, 8.44, 14.86], [-7.3, -0.83, 17.2], [-8.76, 8.43, 18.62], [-7.28, -0.82, 19.93], [-2.92, 1.68, 6.92], [-1.46, 0.84, 8.26], [-2.92, 1.69, 9.72], [-1.46, 0.84, 12.09], [-2.92, 1.69, 13.48], [-1.46, 0.84, 14.86], [-2.92, 1.69, 17.19], [-1.45, 0.83, 18.59], [-2.88, 1.7, 19.92], [-4.38, 4.21, 6.92], [-2.92, 3.37, 8.26], [-4.38, 4.22, 9.72], [-2.92, 3.38, 12.09], [-4.38, 4.22, 13.48], [-2.92, 3.38, 14.86], [-4.38, 4.23, 17.22], [-2.92, 3.39, 18.6], [-4.39, 4.21, 19.98], [-5.84, 6.75, 6.92], [-4.38, 5.91, 8.26], [-5.84, 6.75, 9.72], [-4.38, 5.91, 12.09], [-5.85, 6.75, 13.48], [-4.38, 5.91, 14.86], [-5.86, 6.76, 17.21], [-4.43, 5.91, 18.61], [-5.93, 6.8, 19.94], [-4.38, -0.85, 6.92], [-5.84, 8.44, 8.26], [-4.38, -0.84, 9.72], [-5.85, 8.44, 12.09], [-4.38, -0.84, 13.48], [-5.85, 8.44, 14.86], [-4.39, -0.83, 17.23], [-5.86, 8.47, 18.62], [-4.4, -0.83, 20.0], [-10.23, -0.85, 6.92], [-8.76, -1.69, 8.26], [-10.23, -0.84, 9.72], [-8.77, -1.69, 12.09], [-10.23, -0.84, 13.48], [-8.77, -1.69, 14.86], [-10.22, -0.85, 17.2], [-8.73, -1.69, 18.55], [-10.21, -0.83, 19.92], [-1.46, 4.21, 6.92], [-10.23, 0.84, 8.26], [-1.46, 4.22, 9.72], [-10.23, 0.84, 12.09], [-1.46, 4.22, 13.48], [-10.23, 0.84, 14.86], [-1.45, 4.22, 17.22], [-10.23, 0.87, 18.61], [-1.49, 4.22, 19.99], [-2.92, 6.75, 6.92], [-11.69, 3.37, 8.26], [-2.92, 6.75, 9.72], [-11.69, 3.38, 12.09], [-2.92, 6.75, 13.48], [-11.69, 3.38, 14.86], [-2.93, 6.74, 17.21], [-11.72, 3.37, 18.6], [-2.98, 6.73, 19.95], [-4.38, 9.28, 6.92], [-2.92, 8.44, 8.26], [-4.38, 9.29, 9.72], [-2.92, 8.44, 12.09], [-4.38, 9.28, 13.48], [-2.92, 8.44, 14.86], [-4.39, 9.28, 17.24], [-2.94, 8.42, 18.63], [-4.4, 9.29, 20.01], [-9.78, 6.14, 33.4], [-11.88, 4.61, 32.79], [-4.55, 6.73, 32.65], [-8.86, 8.25, 32.6], [-7.16, 5.98, 32.44], [-11.64, 7.42, 32.48], [-4.21, 9.61, 32.15], [-3.78, -0.7, 32.79], [-7.94, -0.3, 31.45], [-3.14, 7.77, 30.98], [-6.24, 8.15, 30.69], [-8.75, 7.09, 30.21], [-10.12, -1.57, 30.22], [-11.36, 6.25, 29.97], [-2.8, 0.78, 29.98], [-5.43, -0.23, 29.83], [-7.73, -1.6, 29.41], [-3.87, 8.98, 28.95], [-7.0, 6.88, 28.5], [-9.42, 5.44, 27.97], [-12.13, 4.69, 27.82], [-6.48, 9.16, 27.81], [-4.74, 6.9, 27.51], [-9.1, 8.14, 27.5], [-11.86, 7.59, 27.31], [-1.53, 0.2, 26.92], [-5.53, 0.47, 26.42], [-10.69, 5.79, 26.0], [-3.51, 8.48, 25.68], [-6.35, 8.02, 25.36], [-7.63, -0.86, 25.11], [-8.84, 6.98, 24.78], [-10.57, -1.13, 24.89], [-3.01, 0.62, 24.9], [-5.25, -0.73, 24.25], [-11.7, 6.99, 24.25], [-4.65, 7.74, 23.63], [-7.43, 5.58, 22.43], [-10.04, 5.79, 22.38], [-1.26, -0.21, 22.7], [-2.49, 7.65, 22.45], [-6.75, 8.16, 22.41], [-9.54, 8.35, 22.36], [-9.16, -2.16, 22.13], [-3.76, 0.75, 22.21], [-8.31, 1.08, 33.4], [-10.41, -0.45, 32.79], [-3.09, 1.67, 32.65], [-7.39, 3.19, 32.6], [-5.7, 0.92, 32.44], [-10.18, 2.36, 32.48], [-2.75, 4.55, 32.15], [-5.24, 4.36, 32.79], [-9.4, 4.76, 31.45], [-1.68, 2.7, 30.98], [-4.77, 3.09, 30.69], [-7.28, 2.03, 30.21], [-11.59, 3.5, 30.22], [-9.9, 1.18, 29.97], [-4.26, 5.84, 29.98], [-6.89, 4.84, 29.83], [-9.2, 3.46, 29.41], [-2.41, 3.92, 28.95], [-5.53, 1.81, 28.5], [-7.96, 0.37, 27.97], [-10.67, -0.37, 27.82], [-5.01, 4.1, 27.81], [-3.28, 1.84, 27.51], [-7.63, 3.08, 27.5], [-10.4, 2.53, 27.31], [-2.98, 5.24, 26.96], [-7.02, 5.57, 26.42], [-9.32, 0.7, 25.97], [-2.12, 3.43, 25.59], [-4.9, 2.91, 25.34], [-9.14, 4.15, 25.08], [-7.46, 1.94, 24.98], [-11.97, 3.88, 25.0], [-4.43, 5.6, 24.9], [-6.75, 4.28, 24.36], [-10.27, 1.76, 24.06], [-3.32, 2.73, 23.46], [-6.34, 0.88, 22.7], [-8.84, 0.18, 22.36], [-2.47, 4.85, 22.61], [-1.26, 2.41, 22.25], [-5.44, 3.37, 22.35], [-8.22, 2.89, 22.36], [-10.6, 3.52, 22.41], [-4.78, 5.96, 22.12]], "relaxed_positions_A": [[-8.77, 1.68, 6.92], [-7.3, 0.84, 8.26], [-8.77, 1.69, 9.72], [-7.31, 0.84, 12.09], [-8.77, 1.69, 13.48], [-7.31, 0.84, 14.86], [-8.75, 1.68, 17.24], [-7.26, 0.88, 18.64], [-8.72, 1.7, 19.99], [-10.23, 4.21, 6.92], [-8.76, 3.37, 8.26], [-10.23, 4.22, 9.72], [-8.77, 3.38, 12.09], [-10.23, 4.22, 13.48], [-8.77, 3.38, 14.86], [-10.2, 4.21, 17.28], [-8.72, 3.37, 18.62], [-10.26, 4.14, 20.0], [-11.69, 6.75, 6.92], [-10.23, 5.91, 8.26], [-11.69, 6.75, 9.72], [-10.23, 5.91, 12.09], [-11.69, 6.75, 13.48], [-10.23, 5.91, 14.86], [-11.67, 6.73, 17.27], [-10.19, 5.88, 18.64], [-11.66, 6.78, 19.99], [-5.84, 1.68, 6.92], [-4.38, 0.84, 8.26], [-5.84, 1.69, 9.72], [-4.38, 0.84, 12.09], [-5.85, 1.69, 13.48], [-4.38, 0.84, 14.86], [-5.81, 1.7, 17.27], [-4.36, 0.86, 18.64], [-5.8, 1.68, 20.09], [-7.31, 4.21, 6.92], [-5.84, 3.37, 8.26], [-7.3, 4.22, 9.72], [-5.85, 3.38, 12.09], [-7.31, 4.22, 13.48], [-5.85, 3.38, 14.86], [-7.27, 4.23, 17.26], [-5.84, 3.36, 18.66], [-7.29, 4.2, 20.04], [-8.77, 6.75, 6.92], [-7.3, 5.91, 8.26], [-8.77, 6.75, 9.72], [-7.31, 5.91, 12.09], [-8.77, 6.75, 13.48], [-7.31, 5.91, 14.86], [-8.76, 6.76, 17.26], [-7.33, 5.89, 18.64], [-8.78, 6.73, 20.07], [-7.31, -0.85, 6.92], [-8.76, 8.44, 8.26], [-7.3, -0.84, 9.72], [-8.77, 8.44, 12.09], [-7.31, -0.84, 13.48], [-8.77, 8.44, 14.86], [-7.26, -0.82, 17.21], [-8.74, 8.42, 18.64], [-7.25, -0.81, 19.95], [-2.92, 1.68, 6.92], [-1.46, 0.84, 8.26], [-2.92, 1.69, 9.72], [-1.46, 0.84, 12.09], [-2.92, 1.69, 13.48], [-1.46, 0.84, 14.86], [-2.9, 1.69, 17.22], [-1.42, 0.84, 18.6], [-2.87, 1.7, 19.95], [-4.38, 4.21, 6.92], [-2.92, 3.37, 8.26], [-4.38, 4.22, 9.72], [-2.92, 3.38, 12.09], [-4.38, 4.22, 13.48], [-2.92, 3.38, 14.86], [-4.37, 4.21, 17.24], [-2.91, 3.38, 18.61], [-4.41, 4.22, 19.99], [-5.84, 6.75, 6.92], [-4.38, 5.91, 8.26], [-5.84, 6.75, 9.72], [-4.38, 5.91, 12.09], [-5.85, 6.75, 13.48], [-4.38, 5.91, 14.86], [-5.85, 6.76, 17.23], [-4.42, 5.91, 18.61], [-5.94, 6.8, 19.97], [-4.38, -0.85, 6.92], [-5.84, 8.44, 8.26], [-4.38, -0.84, 9.72], [-5.85, 8.44, 12.09], [-4.38, -0.84, 13.48], [-5.85, 8.44, 14.86], [-4.37, -0.83, 17.25], [-5.83, 8.47, 18.63], [-4.36, -0.83, 20.02], [-10.23, -0.85, 6.92], [-8.76, -1.69, 8.26], [-10.23, -0.84, 9.72], [-8.77, -1.69, 12.09], [-10.23, -0.84, 13.48], [-8.77, -1.69, 14.86], [-10.2, -0.85, 17.23], [-8.71, -1.67, 18.55], [-10.19, -0.81, 19.95], [-1.46, 4.21, 6.92], [-10.23, 0.84, 8.26], [-1.46, 4.22, 9.72], [-10.23, 0.84, 12.09], [-1.46, 4.22, 13.48], [-10.23, 0.84, 14.86], [-1.44, 4.21, 17.25], [-10.21, 0.87, 18.63], [-1.5, 4.21, 20.02], [-2.92, 6.75, 6.92], [-11.69, 3.37, 8.26], [-2.92, 6.75, 9.72], [-11.69, 3.38, 12.09], [-2.92, 6.75, 13.48], [-11.69, 3.38, 14.86], [-2.93, 6.73, 17.23], [-11.72, 3.36, 18.6], [-2.98, 6.76, 19.97], [-4.38, 9.28, 6.92], [-2.92, 8.44, 8.26], [-4.38, 9.29, 9.72], [-2.92, 8.44, 12.09], [-4.38, 9.28, 13.48], [-2.92, 8.44, 14.86], [-4.37, 9.27, 17.26], [-2.92, 8.43, 18.62], [-4.37, 9.31, 20.03], [-9.79, 6.12, 33.43], [-11.89, 4.59, 32.83], [-4.56, 6.71, 32.69], [-8.87, 8.23, 32.64], [-7.17, 5.96, 32.48], [-11.65, 7.4, 32.52], [-4.23, 9.59, 32.19], [-3.8, -0.72, 32.82], [-7.96, -0.32, 31.49], [-3.15, 7.75, 31.01], [-6.25, 8.13, 30.73], [-8.76, 7.07, 30.24], [-10.14, -1.59, 30.26], [-11.38, 6.23, 30.0], [-2.81, 0.76, 30.01], [-5.44, -0.25, 29.87], [-7.75, -1.62, 29.44], [-3.89, 8.96, 28.99], [-7.01, 6.86, 28.53], [-9.44, 5.42, 28.01], [-12.14, 4.67, 27.85], [-6.49, 9.14, 27.84], [-4.76, 6.88, 27.55], [-9.11, 8.12, 27.54], [-11.88, 7.57, 27.34], [-1.54, 0.18, 26.97], [-5.53, 0.45, 26.46], [-10.74, 5.73, 26.01], [-3.54, 8.47, 25.7], [-6.35, 7.99, 25.39], [-7.63, -0.86, 25.14], [-8.87, 6.96, 24.85], [-10.61, -1.1, 24.91], [-3.01, 0.59, 24.93], [-5.24, -0.78, 24.32], [-11.72, 7.0, 24.29], [-4.64, 7.71, 23.66], [-7.44, 5.56, 22.46], [-10.04, 5.8, 22.44], [-1.18, -0.26, 22.72], [-2.47, 7.6, 22.5], [-6.72, 8.15, 22.42], [-9.47, 8.33, 22.35], [-9.08, -2.16, 22.14], [-3.68, 0.72, 22.24], [-8.33, 1.06, 33.43], [-10.43, -0.47, 32.83], [-3.1, 1.65, 32.69], [-7.41, 3.17, 32.64], [-5.71, 0.9, 32.48], [-10.19, 2.34, 32.52], [-2.77, 4.53, 32.19], [-5.26, 4.34, 32.82], [-9.42, 4.74, 31.49], [-1.69, 2.68, 31.01], [-4.79, 3.07, 30.73], [-7.3, 2.01, 30.24], [-11.6, 3.48, 30.26], [-9.92, 1.16, 30.0], [-4.28, 5.82, 30.01], [-6.9, 4.82, 29.87], [-9.21, 3.44, 29.44], [-2.42, 3.9, 28.99], [-5.55, 1.79, 28.53], [-7.98, 0.35, 28.01], [-10.68, -0.39, 27.85], [-5.03, 4.08, 27.84], [-3.3, 1.82, 27.55], [-7.65, 3.06, 27.54], [-10.41, 2.51, 27.34], [-2.99, 5.22, 27.01], [-7.03, 5.54, 26.45], [-9.34, 0.69, 25.98], [-2.15, 3.46, 25.57], [-4.88, 2.88, 25.37], [-9.14, 4.14, 25.09], [-7.44, 1.92, 25.02], [-11.99, 3.84, 25.01], [-4.43, 5.57, 24.94], [-6.75, 4.25, 24.39], [-10.25, 1.76, 24.04], [-3.3, 2.72, 23.48], [-6.27, 0.87, 22.77], [-8.78, 0.18, 22.36], [-2.42, 4.82, 22.61], [-1.22, 2.38, 22.29], [-5.41, 3.36, 22.38], [-8.17, 2.84, 22.39], [-10.57, 3.52, 22.38], [-4.76, 5.93, 22.15]], "largest_force_eV_per_A": 0.021}, "run_times": ["structure search with the learned potential PET-MAD and D3 (225 atoms): 670 s on 16 vCPUs (AMD EPYC).", "r²SCAN+rVV10 relaxation of a slab in our DFT code, 7 runs (90 to 225 atoms): 187 to 907 s each on 16 vCPUs (AMD EPYC, Intel Xeon).", "r²SCAN+rVV10 single point of a slab in our DFT code, 3 runs (225 atoms): 556 to 804 s each on 60 vCPUs (Intel Xeon).", "r²SCAN+rVV10 single point of a slab in our DFT code, 4 runs (90 to 135 atoms): 186 to 235 s each on 16 vCPUs (AMD EPYC)."]}